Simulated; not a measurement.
{"formula": "K2BP2O8", "space_group": "I-42d", "property": "band gap", "method": {"name": "HSE06, without phonons or spin–orbit coupling", "program": "dft", "known_error": "In our tests HSE06 and r²SCAN disagreed on which magnets are half-metals, as on Co₂MnSi and Co₂FeSi, and we have no test of one spin's gap against measurement."}, "notes": ["HSE06 exaggerates a metal's splitting of the spins, and can make a half-metal of one that really has no such gap, or no moments.", "The calculation keeps the crystal's symmetry, so it could miss a gap that needs orbitals or charges to order, or atoms to pair.", "The remaining notes are on the crystal's structure and ground state.", "r²SCAN can give a metal moments that are too large, or that the real one lacks, and can choose the wrong order."], "caution": "The crystal's structure or ground state is in some doubt; see the notes after the results.", "values": {"band_gap_eV": 0.0, "gap_of_one_spin_eV": 7.9, "sizes_of_the_largest_moments_within_atomic_spheres_μB": {"O": 0.18}}, "structure": {"cell": {"a": 7.225, "c": 14.622}, "sites": [["K", "8d", 0.3716, 0.25, 0.125], ["B", "4a", 0, 0, 0], ["P", "8d", 0.8654, 0.25, 0.125], ["O", "16e", 0.007, 0.168, 0.0549], ["O", "16e", 0.1041, 0.2442, 0.419]], "relaxed_in": "r²SCAN", "starting_structure": "a calculated one from the Alexandria database"}, "ground_state": {"method": "r²SCAN", "program": "dft", "energy_above_hull_meV_per_atom": 60, "band_gap_eV": 0.0, "magnetic_order": "ferromagnetic", "kind_of_order_is_decided_in_this_method": false}, "notes_on_the_results": {"notes": ["The bands touch, cross or nearly do, so any gap is under 0.05 eV.", "The band edges aren't followed once the gap has closed, so how far the bands overlap or have crossed is unknown.", "It is a half-metal in HSE06: the majority spin has a gap of 7.90 eV, with the Fermi level about 1.5 eV above the gap's lower edge.", "In r²SCAN it is a half-metal too.", "The remaining notes are on the crystal's structure and ground state.", "The magnetic order is undecided, since the lowest states are too close to rank with confidence.", "The ground state's Fermi level lies about 0.2 eV above a gap of about 0.4 eV, with 2 electrons between them for every 26 atoms, and less than 0.1 eV below a gap of about 6.0 eV, with 2 holes between them for every 26 atoms. The crystal's carriers and moments are those of holes in its anions' p bands. A functional without exact exchange spreads such holes too far, and so can a hybrid on the same symmetric structure. A real crystal would probably trap them, on single anions or in bonds between two, and not be a magnetic metal."]}, "run_times": {"this_property": ["HSE06 single point with band energies (26 atoms, 75 k-points, bands at 8 k-points, spin-polarised): 6.0 min on 16 vCPUs (Intel Xeon)."]}}